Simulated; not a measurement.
{"series": "Responses to fields and strains: Hf0.5Zr0.5O2 with 4 X on cation sites, in a cell of 32 formula units, stress-free", "what_changes": "the element X", "about": "These values are gathered from the members' own records, and the series may have further members that aren't given here. A pair of members is compared in the methods that have both. The methods disagree on it if two put it in opposite orders, each by more than any stated margin, and it's otherwise too close to tell if one is within that margin. Signs are counted likewise. A percentage is null where the mean size is within the margin. Agreement between methods doesn't show that they're right.", "quantities": [{"quantity": "the polar phase's mean static permittivity", "methods_and_checks": ["DFT, for one domain at 0 K, from structures that the learned potential PET-MAD proposed. Each functional has its own relaxations. Against measurements, the static permittivity of stress-free cells in r²SCAN+rVV10 had errors of −31 to +145% (8 values) in HfO2 and its alloys and −11 to +27% (6 values) in ZrO2 and its alloys."], "members": [{"member": "Si", "note": "No value in r²SCAN+rVV10. It relaxed to a structure nearer to the tetragonal phase."}, {"member": "Ce", "r²SCAN+rVV10": 25.5, "r²SCAN": 26.3, "PBEsol": 27.0, "LDA": 25.6, "HSE06": 25.3}, {"member": "Ti", "r²SCAN+rVV10": 27.7, "PBEsol": 29.2, "LDA": 26.3, "HSE06": 31.9}, {"member": "Sn", "r²SCAN+rVV10": 22.9, "r²SCAN": 23.8, "PBEsol": 24.2, "LDA": 22.5, "HSE06": 23.0}, {"member": "C", "note": "Its own record lists a doubt. The polar phase's ions don't respond linearly to fields of ±1 MV/cm in r²SCAN+rVV10, so its linear values may hold only for much smaller ones.", "r²SCAN+rVV10": 22.0, "r²SCAN": 22.4, "PBEsol": 28.4, "HSE06": 22.5}, {"member": "Te", "r²SCAN+rVV10": 27.6, "PBEsol": 28.3, "LDA": 26.4, "HSE06": 32.7}]}, {"quantity": "the polar phase's e33, in C/m²", "methods_and_checks": ["DFT, for one domain at 0 K, from structures that the learned potential PET-MAD proposed. Each functional has its own relaxations. Signs are for an axis along the polarisation, as counted from the fluorite structure. This quantity wasn't checked against measurements in HfO2 or ZrO2."], "members": [{"member": "Si", "note": "No value in r²SCAN+rVV10. It relaxed to a structure nearer to the tetragonal phase."}, {"member": "Ce", "r²SCAN+rVV10": -1.66, "r²SCAN": -1.47, "PBEsol": -1.53, "LDA": -1.71, "HSE06": -1.44}, {"member": "Ti", "r²SCAN+rVV10": -2.23, "r²SCAN": -2.26, "PBEsol": -2.06, "LDA": -1.85, "HSE06": -3.11}, {"member": "Sn", "r²SCAN+rVV10": -2.23, "r²SCAN": -2.29, "PBEsol": -2.04, "LDA": -1.98, "HSE06": -2.26}, {"member": "C", "note": "Its own record lists a doubt. The polar phase's ions don't respond linearly to fields of ±1 MV/cm in r²SCAN+rVV10, so its linear values may hold only for much smaller ones.", "r²SCAN+rVV10": -0.51, "r²SCAN": -0.38, "PBEsol": -0.86, "HSE06": -0.4}, {"member": "Te", "r²SCAN+rVV10": -0.79, "r²SCAN": -0.63, "PBEsol": -0.84, "LDA": -1.03, "HSE06": -0.41}], "agreement": {"margin": 0.015, "all methods": {"on_each_member's_sign": {"agree": 5, "disagree": 0}, "on_each_pair's_order": {"agree": 8, "disagree": 2}}, "r²SCAN against r²SCAN+rVV10": {"on_each_member's_sign": {"agree": 5, "disagree": 0}, "on_each_pair's_order": {"agree": 9, "disagree": 0, "too_close_to_tell": 1}, "mean_difference": 0.078, "mean_absolute_difference_as_percent_of_the_mean_size": 7.7, "mean_absolute_difference_in_changes_between_members_as_percent_of_their_mean_size": 14.1}, "PBEsol against r²SCAN+rVV10": {"on_each_member's_sign": {"agree": 5, "disagree": 0}, "on_each_pair's_order": {"agree": 8, "disagree": 1, "too_close_to_tell": 1}, "mean_difference": 0.018, "mean_absolute_difference_as_percent_of_the_mean_size": 12.0, "mean_absolute_difference_in_changes_between_members_as_percent_of_their_mean_size": 26.6}, "HSE06 against r²SCAN+rVV10": {"on_each_member's_sign": {"agree": 5, "disagree": 0}, "on_each_pair's_order": {"agree": 8, "disagree": 0, "too_close_to_tell": 2}, "mean_difference": -0.04, "mean_absolute_difference_as_percent_of_the_mean_size": 21.8, "mean_absolute_difference_in_changes_between_members_as_percent_of_their_mean_size": 56.8}, "LDA against r²SCAN+rVV10": {"on_each_member's_sign": {"agree": 4, "disagree": 0}, "on_each_pair's_order": {"agree": 5, "disagree": 0, "too_close_to_tell": 1}, "mean_difference": 0.085, "mean_absolute_difference_as_percent_of_the_mean_size": 13.3, "mean_absolute_difference_in_changes_between_members_as_percent_of_their_mean_size": 44.2}}}, {"quantity": "the polar phase's d33 with its plane clamped, in pm/V", "methods_and_checks": ["DFT, for one domain at 0 K, from structures that the learned potential PET-MAD proposed. Each functional has its own relaxations. Signs are for an axis along the polarisation, as counted from the fluorite structure. This quantity wasn't checked against measurements in HfO2 or ZrO2."], "members": [{"member": "Si", "note": "No value in r²SCAN+rVV10. It relaxed to a structure nearer to the tetragonal phase."}, {"member": "Ce", "r²SCAN+rVV10": -4.44, "r²SCAN": -3.89, "PBEsol": -4.2, "LDA": -4.51, "HSE06": -3.65}, {"member": "Ti", "note": "Its own record lists a doubt. The polar phase's softest strain has a modulus of 75 GPa in r²SCAN+rVV10, 64 GPa in r²SCAN, 69 GPa in PBEsol, 83 GPa in LDA and 47 GPa in HSE06, so the constants d that involve it are uncertain.", "r²SCAN+rVV10": -6.18, "r²SCAN": -6.26, "PBEsol": -5.93, "LDA": -4.92, "HSE06": -9.17}, {"member": "Sn", "r²SCAN+rVV10": -6.07, "r²SCAN": -6.29, "PBEsol": -5.73, "LDA": -5.29, "HSE06": -6.1}, {"member": "C", "note": "Its own record lists a doubt. The polar phase's softest strain has a modulus of 54 GPa in r²SCAN+rVV10, 53 GPa in r²SCAN, 31 GPa in PBEsol and 50 GPa in HSE06, so the constants d that involve it are uncertain. The polar phase's ions don't respond linearly to fields of ±1 MV/cm in r²SCAN+rVV10, so its linear values may hold only for much smaller ones.", "r²SCAN+rVV10": -1.49, "r²SCAN": -1.12, "PBEsol": -2.75, "HSE06": -1.22}, {"member": "Te", "r²SCAN+rVV10": -2.24, "r²SCAN": -1.79, "PBEsol": -2.46, "LDA": -2.9, "HSE06": -1.16}], "agreement": {"margin": 0.05, "all methods": {"on_each_member's_sign": {"agree": 5, "disagree": 0}, "on_each_pair's_order": {"agree": 8, "disagree": 2}}, "r²SCAN against r²SCAN+rVV10": {"on_each_member's_sign": {"agree": 5, "disagree": 0}, "on_each_pair's_order": {"agree": 9, "disagree": 0, "too_close_to_tell": 1}, "mean_difference": 0.214, "mean_absolute_difference_as_percent_of_the_mean_size": 8.2, "mean_absolute_difference_in_changes_between_members_as_percent_of_their_mean_size": 15.7}, "PBEsol against r²SCAN+rVV10": {"on_each_member's_sign": {"agree": 5, "disagree": 0}, "on_each_pair's_order": {"agree": 9, "disagree": 1}, "mean_difference": -0.13, "mean_absolute_difference_as_percent_of_the_mean_size": 11.3, "mean_absolute_difference_in_changes_between_members_as_percent_of_their_mean_size": 27.8}, "HSE06 against r²SCAN+rVV10": {"on_each_member's_sign": {"agree": 5, "disagree": 0}, "on_each_pair's_order": {"agree": 9, "disagree": 1}, "mean_difference": -0.176, "mean_absolute_difference_as_percent_of_the_mean_size": 25.3, "mean_absolute_difference_in_changes_between_members_as_percent_of_their_mean_size": 67.8}, "LDA against r²SCAN+rVV10": {"on_each_member's_sign": {"agree": 4, "disagree": 0}, "on_each_pair's_order": {"agree": 5, "disagree": 1}, "mean_difference": 0.328, "mean_absolute_difference_as_percent_of_the_mean_size": 14.6, "mean_absolute_difference_in_changes_between_members_as_percent_of_their_mean_size": 49.1}}}, {"quantity": "the tetragonal phase's mean static permittivity", "methods_and_checks": ["DFT, for one domain at 0 K, from structures that the learned potential PET-MAD proposed. Each functional has its own relaxations. Against measurements, the static permittivity of stress-free cells in r²SCAN+rVV10 had errors of −31 to +145% (8 values) in HfO2 and its alloys and −11 to +27% (6 values) in ZrO2 and its alloys."], "members": [{"member": "Si", "note": "In every method the tetragonal cell has distorted with the cell's own period, and only 36 to 64% of the Hf and Zr that could have eight bonds keep them. That can halve its permittivity. In r²SCAN+rVV10 the tetragonal cell would deform if it were wholly free, so its permittivity is only that of a held cell. The other methods weren't tested for that.", "PBEsol": 31.1, "LDA": 27.7, "HSE06": 28.7}, {"member": "Ce", "note": "In r²SCAN the tetragonal cell has distorted with the cell's own period, and only 61% of the Hf and Zr that could have eight bonds keep them. That can halve its permittivity. The other methods are in a less distorted form.", "r²SCAN+rVV10": 57.0, "r²SCAN": 44.4, "PBEsol": 57.2, "LDA": 41.2, "HSE06": 64.2}, {"member": "Ti", "note": "In every method the tetragonal cell has distorted with the cell's own period, and only 46 to 75% of the Hf and Zr that could have eight bonds keep them. That can halve its permittivity.", "r²SCAN+rVV10": 62.0, "PBEsol": 53.5, "LDA": 49.9, "HSE06": 46.7}, {"member": "Sn", "note": "In r²SCAN and HSE06 the tetragonal cell has distorted with the cell's own period, and only 64 to 71% of the Hf and Zr that could have eight bonds keep them. That can halve its permittivity. The other methods are in a less distorted form.", "r²SCAN+rVV10": 49.1, "r²SCAN": 47.8, "PBEsol": 52.2, "LDA": 57.4, "HSE06": 40.8}, {"member": "C", "note": "No value in r²SCAN+rVV10. It distorted past our own limits for counting it as that phase."}, {"member": "Te", "note": "In every method the tetragonal cell has distorted with the cell's own period, and only 4 to 43% of the Hf and Zr that could have eight bonds keep them. That can halve its permittivity. In r²SCAN+rVV10 the tetragonal cell would deform if it were wholly free, so its permittivity is only that of a held cell. The other methods weren't tested for that.", "PBEsol": 45.2, "LDA": 38.9, "HSE06": 28.2}]}, {"quantity": "the monoclinic phase's mean static permittivity", "methods_and_checks": ["DFT, for one domain at 0 K, from structures that the learned potential PET-MAD proposed. Each functional has its own relaxations. Against measurements, the static permittivity of stress-free cells in r²SCAN+rVV10 had errors of −31 to +145% (8 values) in HfO2 and its alloys and −11 to +27% (6 values) in ZrO2 and its alloys."], "members": [{"member": "Si", "note": "No value in r²SCAN+rVV10. It relaxed to a structure nearer to the tetragonal phase."}, {"member": "Ce", "r²SCAN+rVV10": 20.3, "r²SCAN": 20.7, "PBEsol": 21.2, "LDA": 20.1, "HSE06": 19.8}, {"member": "Ti", "r²SCAN+rVV10": 21.0, "r²SCAN": 21.3, "PBEsol": 21.7, "LDA": 20.6, "HSE06": 20.8}, {"member": "Sn", "r²SCAN+rVV10": 18.2, "r²SCAN": 18.8, "PBEsol": 19.1, "LDA": 18.1, "HSE06": 18.5}, {"member": "C", "r²SCAN+rVV10": 15.7, "r²SCAN": 16.1, "PBEsol": 16.5, "LDA": 15.6, "HSE06": 15.6}, {"member": "Te", "r²SCAN+rVV10": 22.3, "r²SCAN": 22.9, "PBEsol": 23.3, "LDA": 22.2, "HSE06": 22.5}], "agreement": {"margin": 0.2, "all methods": {"on_each_member's_sign": {"agree": 5, "disagree": 0}, "on_each_pair's_order": {"agree": 10, "disagree": 0}}, "r²SCAN against r²SCAN+rVV10": {"on_each_member's_sign": {"agree": 5, "disagree": 0}, "on_each_pair's_order": {"agree": 10, "disagree": 0}, "mean_difference": 0.46, "mean_absolute_difference_as_percent_of_the_mean_size": 2.4, "mean_absolute_difference_in_changes_between_members_as_percent_of_their_mean_size": 5.0}, "PBEsol against r²SCAN+rVV10": {"on_each_member's_sign": {"agree": 5, "disagree": 0}, "on_each_pair's_order": {"agree": 10, "disagree": 0}, "mean_difference": 0.86, "mean_absolute_difference_as_percent_of_the_mean_size": 4.4, "mean_absolute_difference_in_changes_between_members_as_percent_of_their_mean_size": 4.4}, "LDA against r²SCAN+rVV10": {"on_each_member's_sign": {"agree": 5, "disagree": 0}, "on_each_pair's_order": {"agree": 10, "disagree": 0}, "mean_difference": -0.18, "mean_absolute_difference_as_percent_of_the_mean_size": 0.9, "mean_absolute_difference_in_changes_between_members_as_percent_of_their_mean_size": 4.4}, "HSE06 against r²SCAN+rVV10": {"on_each_member's_sign": {"agree": 5, "disagree": 0}, "on_each_pair's_order": {"agree": 10, "disagree": 0}, "mean_difference": -0.06, "mean_absolute_difference_as_percent_of_the_mean_size": 1.3, "mean_absolute_difference_in_changes_between_members_as_percent_of_their_mean_size": 12.5}}}]}